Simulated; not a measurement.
{"formula": "Sr6AsP3", "space_group": "P2_1/c", "property": "refractive index and optical absorption", "method": {"name": "r²SCAN+rVV10 by independent particles, moved to HSE06's gap, without excitons, local fields, phonons or spin–orbit coupling", "program": "dft", "known_error": "In our tests on 54 crystals with direct gaps over 1.2 eV, it missed the refractive index measured below the gap by 3% on average, while Abbe numbers were about a quarter too high, and absorption near the edge was often only half the measured."}, "notes": ["The onsets share the error of HSE06's gap. In our tests on 150 semiconductors to which it gave 1 to 4 eV, HSE06 missed the measured gap by 0.3 eV on average, and was up to about 1 eV too narrow in ionic ones.", "The remaining notes are on the crystal's structure and ground state.", "The gap in r²SCAN+rVV10 is typically 20 to 30% too narrow, by our tests."], "caution": "Some of these results are doubtful; see the notes after them.", "structure": {"cell": {"a": 7.652, "b": 8.015, "c": 13.139, "beta": 123.58}, "sites": [["Sr", "4e", 0.0989, 0.0869, 0.2518], ["Sr", "4e", 0.292, 0.6891, 0.0975], ["Sr", "4e", 0.3856, 0.1765, 0.0541], ["As", "2a", 0, 0, 0], ["P", "2d", 0.5, 0, 0.5], ["P", "4e", 0.2889, 0.0697, 0.7706]], "relaxed_in": "r²SCAN+rVV10", "starting_structure": "a calculated one from the Alexandria database"}, "values": {"refractive_index_at_long_wavelengths": 2.61, "electronic_permittivity": 6.8, "refractive_index_at_589_nm": 3.21, "refractive_index_at_589_nm_by_polarisation": {"at 4° from a": 3.12, "nearly perpendicular to the ab plane": 3.21, "along b": 3.28}, "birefringence_at_long_wavelengths": 0.048, "birefringence_at_589_nm": 0.163, "abbe_number": null, "onset_of_direct_absorption_at_1_per_μm_eV": 1.74, "onset_above_band_gap_eV": 0.14, "onset_of_direct_absorption_at_10_per_μm_eV": 2.35, "direct_absorption_at_589_nm_per_μm": 3.3, "efficiency_of_an_ideal_solar_cell_0.5_μm_thick_by_direct_absorption_percent": 26.0}, "ground_state": {"method": "r²SCAN+rVV10", "program": "dft", "energy_above_hull_meV_per_atom": 64, "magnetic_order": "none"}, "notes_on_the_results": {"notes": ["Every transition is moved up by 0.26 eV, which makes the least direct gap 1.60 eV, as in HSE06. That is also its band gap.", "The transition across r²SCAN+rVV10's least direct gap, at Γ, is allowed: its Kane energy 2|p|²/m is 1.66 eV, as a mean over polarisations. That is summed over the 2 transitions within about 0.03 eV of the lowest.", "Some polarisation reaches 1 per μm at 1.67 eV, and at 1.78 eV all of them do, a spread of 0.11 eV. The first polarisation lies nearly perpendicular to the ab plane and the last at 15° from a, 70° apart.", "Up to 9 eV, the mean ε₂, smoothed, has a peak of 9.2 at 3.5 eV.", "Light of 589 nm lies above the direct gap, so the index there is the real part of a complex one, which we haven't tested and which can change fast with the wavelength. The mean index rises by 0.4515 from 656 to 486 nm, for an Abbe number of 4.9, which doesn't count, since the crystal absorbs at or near those wavelengths.", "Sunlight (AM1.5G) offers 25.5 mA/cm² above the band gap of 1.60 eV, of which a film 500 nm thick on a mirror, with no reflection at its front, absorbs 21.8. With only the radiative loss of a perfect absorber with that gap, a film's efficiency would be 26.0%."]}, "run_times": {"this_property": ["HSE06 single point with band energies (20 atoms, 24 k-points, bands at 4 k-points): 34 s on 32 vCPUs (AMD EPYC).", "r²SCAN+rVV10 single point with independent-particle optics (20 atoms, 24 k-points, 175 empty bands): 16 min on 4 vCPUs (AMD EPYC).", "r²SCAN+rVV10 single point with independent-particle optics (20 atoms, 24 k-points, 1 k-point for the optics, 93 empty bands): 24 s on 16 vCPUs (AMD EPYC).", "Together these used 89 vCPU-minutes."]}}